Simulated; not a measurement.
{"formula": "MgPu2I6", "space_group": "C2/m", "property": "effective masses", "method": {"name": "r²SCAN+rVV10 without spin–orbit coupling or phonons, as the bare bands' conductivity masses, averaged over each edge's carriers at 300 K", "program": "The DFT code and BoltzTraP2 26.3.1"}, "notes": ["A carrier's mass is the harmonic mean over directions.", "The distance to the next band is the least at one k-point, among the states within 0.1 eV of the edge.", "A density-of-states mass is that of one band with both spins which would hold as many carriers.", "The moments are held in their order, which a real crystal may have lost at 300 K. Another order, even of nearly the same energy, can halve or double a heavy mass.", "Values are capped at 50 mₑ. A heavier mass is only rough, and the interpolation's noise can make it far too light.", "In reality an actinide's 5f bands are much changed by spin–orbit coupling and by correlation, which are left out, so the figures for any edge that is made of them are only a rough guide.", "Coordinates of k are in the reciprocal axes of the conventional cell.", "The remaining notes are on the crystal's structure and ground state.", "A partly filled 5f shell has several states in r²SCAN, and a calculation can end in one that is up to 0.1 eV per atom above the lowest, with another gap and another ranking of the magnetic orders. In our tests, r²SCAN put plutonium's dihalides, Pu₂Cl₅ and Pu₂Br₅ 50 to 150 meV per atom below mixtures of the metal and the trihalide. That is doubtful, since a study of the phase diagram of Pu and PuCl₃ found no lower chloride (Los Alamos report LADC-5728).", "r²SCAN puts the filled 5f levels of plutonium too high and the empty ones too low, so the real gap may be much wider than r²SCAN's, as it was by 1.5 to 2 eV in our tests of three dioxides.", "r²SCAN+rVV10 can choose the wrong magnetic order, or give one to a crystal that really has none."], "caution": "Some of these results are doubtful; see the notes after them.", "values": {"electron_mass_mₑ": 9.1, "electron_masses_by_direction_mₑ": {"along b": 4.8, "at 26° from [101]": 8.1, "along [10−1]": "over 50"}, "electron_mass_within_layers_mₑ": 6.1, "electron_density_of_states_mass_mₑ": 7.2, "effective_density_of_conduction_states_at_300_K_per_cm3": 4.9e+20, "conduction_bottom_at": "near k = (1, 0.43, −0.47)", "distance_to_the_next_conduction_band_of_its_spin_eV": 0.0, "distance_to_the_conduction_bottom_of_the_other_spin_eV": 1.0, "hole_mass_mₑ": 12, "hole_masses_by_direction_mₑ": {"along b": 5.6, "at 3° from a": 17, "at 3° from the normal to the ab plane": "over 50"}, "hole_mass_within_layers_mₑ": 10, "hole_density_of_states_mass_mₑ": 6.1, "effective_density_of_valence_states_at_300_K_per_cm3": 3.8e+20, "valence_top_at": "near k = (0.71, 0, −0.11)", "distance_to_the_next_valence_band_of_its_spin_eV": 0.03, "distance_to_the_valence_top_of_the_other_spin_eV": 2.49}, "structure": {"cell": {"a": 16.496, "b": 4.175, "c": 10.385, "beta": 108.24}, "sites": [["Mg", "2a", 0, 0, 0], ["Pu", "4i", 0.3205, 0, 0.6419], ["I", "4i", 0.0258, 0, 0.2963], ["I", "4i", 0.3194, 0, 0.3386], ["I", "4i", 0.3705, 0, 0.971]], "relaxed_in": "r²SCAN+rVV10", "starting_structure": "a calculated one from the Alexandria database"}, "ground_state": {"method": "r²SCAN+rVV10", "program": "dft", "energy_above_hull_meV_per_atom": 35, "magnetic_order": "ferromagnetic", "kind_of_order_is_decided_in_this_method": false}, "notes_on_the_results": {"notes": ["Electrons, whose edge lies at a point near k = (1, 0.43, −0.47): 4.85 mₑ along b, 8.11 at 26° from [101] and 610 along [10−1], with a harmonic mean of 9.06. Within the layers the mass runs from 4.85 mₑ along b to 8.11 at 26° from [101], with a harmonic mean of 6.07. Their density-of-states mass, that of one band with both spins which would hold as many carriers as all their valleys do, is 7.23 mₑ. At the edge's own wavevector, the next band of its spin lies 0.11 eV higher. Among the states within 0.1 eV of the edge, that vertical distance falls to zero. The other spin's edge lies about 1.00 eV higher.", "Holes, whose edge lies at a point near k = (0.71, 0, −0.11): 5.58 mₑ along b, 17.3 at 3° from a and 200 at 3° from the normal to the ab plane, with a harmonic mean of 12.4. Within the layers the mass runs from 5.58 mₑ along b to 56 at 26° from [101], with a harmonic mean of 10.1, or 10.0 with the heavier counted as 50. Their density-of-states mass, that of one band with both spins which would hold as many carriers as all their valleys do, is 6.13 mₑ. At the edge's own wavevector, the next band of its spin lies 0.05 eV lower. Among the states within 0.1 eV of the edge, that vertical distance falls to about 0.03 eV. The other spin's edge lies about 2.49 eV lower.", "HSE06 puts the conduction bottom at zone-boundary point k = (0.5, 0.5, −0.5), so the electrons' masses may differ from these.", "HSE06 puts the valence top near k = (0.6, 0.2, −0.4), so the holes' masses may differ from these.", "The gap of these bands, 0.17 eV, is well under HSE06's, 1.00, so their edges may be other states than the real ones, or have other shapes.", "The remaining notes are on the crystal's structure and ground state.", "The ground state's moments on plutonium are the spins alone, without the orbital moments that spin–orbit coupling brings. The real moments on plutonium, and their order, may be quite different, or they may vanish.", "The magnetic order is undecided, since the lowest states are too close to rank with confidence."], "on_the_method": {"known_error": "We have no test on magnets or on bands as narrow as its electrons' and holes', whose masses depend strongly on the functional, and whose real carriers often hop as small polarons."}}, "run_times": {"this_property": ["r²SCAN+rVV10 single point with band energies, 6 runs (9 atoms, 120 k-points, spin-polarised): from 57 s (bands at 2 k-points) to 3.0 min (bands at 320 k-points) on 16 vCPUs (Intel Xeon), summing to 12 min.", "BoltzTraP2, band interpolation and Boltzmann transport (9 atoms, 8 bands, 557 irreducible k-points): 6 s on 4 vCPUs (AMD EPYC).", "Together these used 3.2 vCPU-hours."]}}